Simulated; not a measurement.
{"formula": "Ca3HfZr2N6", "space_group": "C2/m", "property": "point defect", "of": {"defect": "Nb on Hf's site"}, "method": {"name": "HSE06 supercell at one k-point, with the atoms held where r²SCAN left them after a search in PBEsol, and corrected for its size", "program": "VASP 6.6.1, with our DFT code for the band gap and the permittivities, and pydefect 0.10.1 for the correction"}, "notes": ["Charges from +1 to −1 were calculated, in a supercell of 72 atoms whose images lie 9.9 Å apart. There, at one mean-value k-point, away from Γ, VASP relaxed ten defect structures with PBEsol, and then, with r²SCAN, the best at each charge that the defect held. A relaxation stops, often at its first step in the second functional, once it is predicted to gain under 4 meV more in the first or 8 meV in the second, and that gain is counted. One that runs out of steps may have up to 50 meV left. The size correction (after Kumagai and Oba) uses a static permittivity of 29 to 93 by axis.", "Only the nearest neighbours are listed, so longer bonds may be left out.", "A shallow level's depth isn't the hybrid's own, since the model takes its mass and permittivity from the study in r²SCAN."], "caution": "Some of these results are doubtful; see the notes after them.", "structure": {"cell": {"a": 14.691, "b": 3.3, "c": 6.767, "beta": 105.31}, "sites": [["Ca", "2a", 0, 0, 0], ["Ca", "4i", 0.3335, 0, 0.6664], ["Hf", "2c", 0, 0, 0.5], ["Zr", "4i", 0.3337, 0, 0.1672], ["N", "4i", 0.1578, 0, 0.6016], ["N", "4i", 0.1744, 0, 0.0638], ["N", "4i", 0.4927, 0, 0.2718]], "relaxed_in": "r²SCAN", "starting_structure": "a calculated one from the Alexandria database"}, "values": {"host_band_gap_eV": 1.41, "stable_charges": [1, 0], "transition_levels": [{"charges": "+1/0", "above_valence_band_eV": 1.41, "below_conduction_band_eV": 0.0, "kind": "shallow donor"}]}, "ground_state": {"method": "r²SCAN", "program": "our DFT code", "energy_above_hull_meV_per_atom": 1, "magnetic_order": "none"}, "notes_on_the_results": {"notes": ["VASP then ran HSE06 on two of the defect's structures and on the perfect cell, with the atoms held. Those are the states that were stable in r²SCAN or might become so, with any other spin that lay lowest in PBEsol but that neither of the two could hold, and the hybrid hasn't tested any other charge. The valence-band top is the perfect cell's highest level, moved by r²SCAN's step from its k-point to the true top, and the gap of 1.4 eV is HSE06's by our DFT code. These values leave out spin–orbit coupling, which narrows the ground state's gap by 0.02 eV.", "As the Fermi level rises through the gap, the defect's charge goes from +1 to 0. (+1/0) is shallow: no deeper state of its electron was found, and a hydrogen-like model with a calculated band mass of 0.31 free-electron masses binds it by under 0.01 eV. No negative state was found to be stable in the gap.", "Counting from the valence-band top, the study from r²SCAN's energies, in the same gap, has (+1/0) shallow, under 0.01 eV from the conduction-band bottom by a hydrogen-like model.", "At a charge of +1, it has 6 N at 2.13 to 2.24 Å, where Hf had 6 N at 2.24 Å.", "Where Nb has a partly filled d or f shell, its levels are less sure, since its structures and spins come from semilocal functionals, and a hybrid too can misplace such a shell. At a charge of −1 the extra electrons spread widely from each of the search's usual starting structures that settled in PBEsol, whose conduction band lies too low. So four distorted starting structures were relaxed again at a k-point where that band lies 0.48 eV higher. None gave a settled structure with those electrons localised in the gap. A DX centre isn't ruled out.", "The remaining notes are on the crystal's structure and ground state.", "At its size, the gap in r²SCAN is typically 20 to 40% too narrow, by our tests, and can be under half the real one."], "on_the_method": {"known_error": "Twenty donors' levels were 0.13 eV from measured ones on average, but the eight deeper than 0.1 eV were 0.3 off and the worst 1.2."}}, "run_times": {"this_property": ["Our DFT code, r²SCAN single point (12 atoms, 64 k-points): 11 s on 4 vCPUs (AMD EPYC).", "Our DFT code, HSE06 single point with band energies (12 atoms, 96 k-points, bands at 2 k-points): 52 min on 16 vCPUs (AMD EPYC).", "Our DFT code, r²SCAN single point with band energies (12 atoms, 135 k-points, bands at 4 k-points): 20 s on 4 vCPUs (Intel Xeon).", "Our DFT code, r²SCAN DFPT Γ-point phonons, permittivity and Born charges with their ground state (12 atoms, 160 k-points, further k-points of its own for the field's response): 89 s on 16 vCPUs (AMD EPYC).", "pydefect, finite-size charge corrections, 10 runs: 2 to 4 s each on 4 vCPUs, summing to 24 s.", "Its runs, timed or not, include those on the perfect crystal, and the semilocal search for the defect's structures."]}}